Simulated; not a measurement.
{"formula": "Sr3CaBi2", "space_group": "Ibam", "property": "refractive index and optical absorption", "method": {"name": "r²SCAN+rVV10 by independent particles, moved to HSE06's gap, without excitons, local fields, phonons or spin–orbit coupling", "program": "dft", "known_error": "We have no test on magnets, and in our tests on 54 other crystals with direct gaps over 1.2 eV, it missed the refractive index measured below the gap by 3% on average."}, "notes": ["In a magnet one shift for all transitions is crude, and those within an ion's own shell, which colour many such crystals, are missing. With Bi, spin–orbit coupling could lower the edge by anything from almost nothing to about 1.2 eV, and no value from this spectrum is corrected for that. If p, d or f levels of Bi form a band edge, spin–orbit coupling mixes them, which can brighten a weak or forbidden transition, though not one that parity forbids.", "Spin–orbit coupling, which is left out, may change the gap and this spectrum.", "The onsets share the error of HSE06's gap. We have no test on such magnets, and in our tests on 44 magnetic insulators of 3d metals HSE06 missed the measured gap by 0.7 eV on average.", "The remaining notes are on the crystal's structure and ground state.", "The ground state's band edges weren't searched for again with spin–orbit coupling, so its gap with that may be too wide. The ground state's two gaps alone don't show whether spin–orbit coupling has inverted the bands.", "Without spin–orbit coupling, the gap in r²SCAN+rVV10 of a compound of Pb, Bi or Po can be far wider than the real one, as it is in PbTe and Bi₂Te₃.", "r²SCAN+rVV10 can choose the wrong magnetic order, or give one to a crystal that really has none."], "values": {"refractive_index_at_long_wavelengths": 3.51, "electronic_permittivity": 12.3, "refractive_index_at_589_nm": 3.02, "refractive_index_at_589_nm_by_polarisation": {"along a": 2.98, "along b": 3.12, "along c": 2.96}, "birefringence_at_long_wavelengths": 0.165, "birefringence_at_589_nm": 0.154, "abbe_number": null, "onset_of_direct_absorption_at_1_per_μm_eV": 0.85, "onset_above_band_gap_eV": 0.61, "onset_of_direct_absorption_at_10_per_μm_eV": 0.9, "direct_absorption_at_589_nm_per_μm": 23, "efficiency_of_an_ideal_solar_cell_0.5_μm_thick_by_direct_absorption_percent": 1.9}, "structure": {"cell": {"a": 7.004, "b": 18.136, "c": 6.989}, "sites": [["Sr", "4a", 0, 0, 0.25], ["Sr", "8j", 0.2461, 0.3233, 0], ["Ca", "4b", 0.5, 0, 0.25], ["Bi", "8j", 0.2452, 0.6332, 0]], "relaxed_in": "r²SCAN+rVV10", "starting_structure": "a calculated one from the Alexandria database"}, "ground_state": {"method": "r²SCAN+rVV10", "program": "dft", "energy_above_hull_meV_per_atom": 66, "magnetic_order": "antiferromagnetic"}, "notes_on_the_results": {"notes": ["Every transition is moved up by 0.15 eV, which makes the least direct gap 0.64 eV, as in HSE06. The band gap in HSE06 is 0.24 eV, and without phonons nothing is absorbed between the two.", "The transition across r²SCAN+rVV10's least direct gap is forbidden or nearly so: its Kane energy 2|p|²/m is under 0.01 eV. The first transition at that point whose mean Kane energy is 1 eV or more lies 0.28 eV higher.", "The polarisations' onsets lie close together: their spread, from where one reaches 1 per μm to where all do, is 0.01 eV.", "Up to 8 eV, the mean ε₂, smoothed by 0.1 eV, has peaks of 7.6 at 1.0 eV, 8.1 at 1.9 eV and 16 at 3.1 eV.", "Light of 589 nm lies above the direct gap, so the index there is the real part of a complex one, which we haven't tested and which can change fast with the wavelength. The mean index doesn't rise from 656 nm to 486, where it is 3.62 and 3.41, so it has no Abbe number.", "Sunlight (AM1.5G) offers 69.0 mA/cm² above the band gap of 0.24 eV, of which a film 500 nm thick on a mirror, with no reflection at its front, absorbs 54.1 by direct transitions. With only the radiative loss of a perfect absorber with that gap, a film's efficiency would be 1.9%."]}, "run_times": {"this_property": ["HSE06 single point with band energies, 4 runs (24 atoms, 12 k-points, spin-polarised): from 72 s (bands at 8 k-points) to 2.4 min (bands at 9 k-points) on 32 vCPUs (Intel Xeon), summing to 7.2 min.", "r²SCAN+rVV10 single point with independent-particle optics (24 atoms, 100 k-points, 50-point k-mesh for the optics, 369 bands, k·p interpolation between the k-points, spin-polarised): 3.5 min on 16 vCPUs (AMD EPYC).", "r²SCAN+rVV10 single point with independent-particle optics (24 atoms, 100 k-points, 1 k-point for the optics, 113 empty bands, spin-polarised): 2.2 min on 16 vCPUs (Intel Xeon).", "Together these used 5.4 vCPU-hours."]}}